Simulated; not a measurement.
{"formula": "LaVO4", "space_group": "P2_1/c", "property": "dielectric response", "method": {"name": "r²SCAN perturbation theory, at 0 K", "program": "dft", "known_error": "In our tests against measurements, in r²SCAN, electronic permittivities under 5, in transition metals' compounds, were typically 10% off (4 crystals), and static ones under 20 were 4% off (85, mostly measured at room temperature)."}, "notes": ["The indices and the reflectance, at normal incidence, hold well below the gap and above the vibrations, and the polarisability is by Clausius and Mossotti's relation. A single permittivity is a mean over directions, and the single index and the reflectance follow from the mean electronic permittivity. The principal indices are listed lowest first, and the birefringence is their spread.", "Tensors have x along a and y in the plane of a and b, and a Born tensor is that of the atom at its site's listed position, with a row for each direction of the field. An element's sites are numbered in the structure's order.", "The listed frequencies are harmonic, at Γ and transverse, with each degenerate set given once. Stability away from Γ wasn't calculated.", "The remaining notes are on the crystal's structure and ground state.", "A real form can lie above another if it is made at high pressure or temperature. DFT can also misrank two forms, as r²SCAN puts rutile above anatase, and hcp Co above bcc.", "In our tests on thirteen oxides of pentavalent V, the gap in r²SCAN was from 13% narrower than the measured one to 30% wider, and more often wider."], "caution": "The crystal's structure or ground state is in some doubt; see the notes after the results.", "structure": {"cell": {"a": 6.723, "b": 7.29, "c": 8.399, "beta": 125.72}, "sites": [["La", "4e", 0.1756, 0.1564, 0.2781], ["V", "4e", 0.3137, 0.6649, 0.1988], ["O", "4e", 0.1115, 0.6562, 0.6141], ["O", "4e", 0.1815, 0.0016, 0.7541], ["O", "4e", 0.3424, 0.6054, 0.0181], ["O", "4e", 0.3911, 0.2203, 0.1184]], "relaxed_in": "r²SCAN", "starting_structure": "a measured one from the Crystallography Open Database"}, "values": {"static_permittivity": 15.2, "electronic_permittivity": 4.19, "ionic_permittivity": 11.0, "refractive_index": 2.05, "principal_refractive_indices": [1.997, 2.01, 2.134], "birefringence": 0.137, "reflectance_below_the_gap": 0.118, "electronic_polarisability_Å3_per_formula_unit": 10.3, "static_permittivity_tensor": [[18.6, 0, 0.3], [0, 13.4, 0], [0.3, 0, 13.5]], "electronic_permittivity_tensor": [[4.56, 0, 0], [0, 4.04, 0], [0, 0, 3.99]], "born_charges_e": [{"site": "La", "mean": 4.59, "tensor": [[4.74, 0.7, -0.04], [-0.02, 4.63, -0.08], [-0.09, -0.3, 4.41]]}, {"site": "V", "mean": 3.77, "tensor": [[4.56, -0.15, 0], [-0.04, 3.4, 0.1], [0.03, 0.07, 3.34]]}, {"site": "O1", "mean": -2.15, "tensor": [[-1.91, -1.09, -0.41], [-1.02, -2.71, -0.38], [-0.34, -0.24, -1.82]]}, {"site": "O2", "mean": -2.16, "tensor": [[-2.67, 0.84, 0.27], [0.94, -2.86, -0.32], [0.23, -0.51, -0.94]]}, {"site": "O3", "mean": -1.99, "tensor": [[-2.27, 0.57, 1.02], [0.37, -1.4, -0.78], [0.92, -0.66, -2.31]]}, {"site": "O4", "mean": -2.06, "tensor": [[-2.45, 0.26, -0.83], [0.32, -1.05, 0.7], [-0.76, 0.72, -2.69]]}], "infrared_active_frequencies_cm-1": [80, 92, 104, 123, 130, 155, 157, 167, 168, 169, 196, 220, 227, 250, 256, 292, 297, 305, 358, 369, 386, 394, 428, 434, 480, 777, 784, 804, 822, 843, 849, 868, 885], "permittivity_that_each_adds": [0.16, 0.73, 0.13, 0.1, 1.36, 0.49, 1.24, 1.55, 2.5, 0.49, 0.01, 0.28, 0.04, 0.0, 0.15, 0.14, 0.03, 0.01, 0.05, 0.0, 0.04, 0.03, 0.11, 0.11, 0.01, 0.42, 0.24, 0.33, 0.01, 0.21, 0.0, 0.02, 0.0], "other_optical_frequencies_cm-1": [68, 72, 90, 100, 105, 117, 128, 137, 145, 156, 156, 186, 190, 201, 227, 227, 239, 253, 310, 329, 331, 348, 368, 394, 402, 425, 439, 439, 781, 799, 802, 831, 853, 868, 882, 897], "highest_polar_longitudinal_frequency_cm-1": 943}, "measured": ["The measured highest Raman-active phonon that isn't an LO mode is 882 cm⁻¹, the highest of the Raman-active modes, at room temperature, by Raman scattering, on a single crystal (Errandonea et al., arXiv:1603.07095, 2016).", "A measured frequency includes anharmonicity, which a harmonic one leaves out, and a mode that the measurement doesn't see can lie higher.", "Measured: highest zone-centre phonon 882 cm⁻¹ (single crystal, polarized Raman).", "Measured: highest zone-centre phonon 881 cm⁻¹ (monazite, infrared)."], "ground_state": {"method": "r²SCAN", "program": "dft", "energy_above_hull_meV_per_atom": 10, "magnetic_order": "none"}, "notes_on_the_results": {"notes": ["Of the 11.0 that the ions add to the mean permittivity, 2.50 comes from the vibration at 168 cm⁻¹ (kinetic energy 45% La, 42% O and 13% V), 1.55 from that at 167 cm⁻¹ (37% O, 32% La and 30% V) and 1.36 from that at 130 cm⁻¹ (61% O, 26% La and 13% V). The lowest vibration that adds 0.1 or more is at 80 cm⁻¹ (77% La and 15% O), and adds 0.16. The polar vibrations' mean frequency, weighted by what each adds and taken over inverse squares, is 155 cm⁻¹.", "The lowest optical vibration's kinetic energy is 72% La and 22% O, and the highest one's 80% O and 20% V.", "The structure's symmetry forbids piezoelectricity.", "The remaining notes are on the crystal's structure and ground state.", "The crystal lies 10 meV per atom above another structure of this formula, one from the Materials Project in space group I4_1/amd."]}, "run_times": {"this_property": ["r²SCAN DFPT Γ-point phonons, permittivity and Born charges with their ground state (24 atoms, 36 k-points): 17 min on 16 vCPUs (AMD EPYC)."]}}